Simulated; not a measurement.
{"formula": "LaAgGa3", "space_group": "I4mm", "property": "optical response and colour of a metal", "method": {"name": "r²SCAN", "program": "dft", "known_error": "In our tests on 21 metals, its reflectance near 633 nm missed the measured one by 4 percentage points in the median, but by 19 to 28 in copper, TiN and AuAl₂, and in an earlier test by 38 in VN."}, "notes": ["The spectrum is that of independent particles, without local fields or spin–orbit coupling. The free electrons' damping isn't calculated, but taken as 0.1 eV. The transitions between bands are smeared by 0.1 eV, and their lifetimes, which would smooth peaks and dips, are left out.", "A reflectance is a flat surface's at normal incidence, and the colour is that of its mirror reflection in daylight. They and ε are means over polarisations. The film is free-standing and has that mean ε, and the sunlight is AM1.5G. The sphere is far smaller than the wavelength, and a value for a range is a mean over photon energy.", "r²SCAN puts the filled d bands of Ag too high, so any transitions from them begin too low, in a true metal by some tenths of an eV. r²SCAN misplaces the f levels of La, so the transitions from or to them are unreliable.", "The lowest plasmon is taken as the first energy at which ε₁ rises through zero with an ε₂ under 2, or under 5 if that zero is sharp. The strongest peak of energy loss can lie far higher. Over 8 eV ε₁ often grazes zero, so the plasmon can be many eV wide, and another zero could have counted. Its energy hasn't been tested against measurement."], "values": {"unscreened_plasma_energy_of_free_electrons_eV": 4.32, "least_unscreened_plasma_energy_over_polarisations_eV": 3.55, "polarisation_of_plasmon_and_onset": "across c", "lowest_plasmon_eV": 13.08, "interband_onset_eV": null, "reflectance_percent": {"450 nm": 56, "550 nm": 59, "633 nm": 62, "650 nm": 62}, "permittivity_at_633_nm": {"ε1": -6.9, "ε2": 26}, "interband_ε2": {"0.5 eV": 55, "0.75 eV": 70, "1 eV": 37, "1.25 eV": 29, "1.5 eV": 28, "2 eV": 24, "3 eV": 17, "5 eV": 7.0}, "plasmonic_quality_−ε1/ε2_at_633_nm": 0.27, "colour_CIELAB": {"L*": 81, "a*": 2, "b*": 3, "C*": 4}, "sunlight_absorbed_by_an_opaque_piece_percent": 38, "daylight_through_a_10_nm_film_percent": 21, "width_of_hyperbolic_range_eV": 0.0, "absorption_of_a_small_sphere_in_water_um2_per_um3": {"400 to 700 nm": 13, "700 to 1350 nm": 4.5}, "mean_interband_ε2_from_800_to_2500_nm": 46}, "structure": {"cell": {"a": 4.367, "c": 10.843}, "sites": [["La", "2a", 0, 0, 0], ["Ag", "2a", 0, 0, 0.3637], ["Ga", "2a", 0, 0, 0.5974], ["Ga", "4b", 0, 0.5, 0.2367]], "relaxed_in": "r²SCAN", "starting_structure": "a calculated one from the Alexandria database"}, "ground_state": {"method": "r²SCAN", "program": "dft", "energy_above_hull_meV_per_atom": 33, "magnetic_order": "none"}, "notes_on_the_results": {"notes": ["The free electrons' plasma energy is 4.32 eV (4.7 across c and 3.6 along c). The plasmon is given for light polarised across c, where the crystal conducts best. That polarisation's ε₁ first rises through zero at 0.50 eV, but with an ε₂ of 69 that is too damped to count as a plasmon. The lowest zero that is sharp, or has little loss, is the plasmon at 13.08 eV.", "Up to 8 eV, the mean ε₂ of the transitions between bands has a local peak of 92 at 0.6 eV. For light polarised across c, the ε₂ of the transitions between bands is already over 1 at 0.3 eV, the lowest energy that is looked at, so no onset is given. A clear window, in which it stays under 1 just above the plasmon, is looked for only where the plasmon lies under 5 eV.", "At 633 nm, by axis, ε is −12 + 28i across c and 2.6 + 21i along c. Depending on the polarisation, it reflects 67% across c and 52% along c, a contrast of 15 points.", "The absorption of a small sphere of it in water has no strong, clear peak between 0.5 and 5 eV, but rises to 81 μm² per μm³ by 5 eV. The sphere's plasmon needs ε₁ near −3.5 and a small ε₂.", "From 1.63 eV to 3.09 eV, ε₁ is negative for one polarisation and positive for another, and that is the widest of several such stretches. But to count as hyperbolic it has to be larger in size than ε₂ in both, and no such range is 0.05 eV wide. Within that stretch it comes nearest at 2.28 eV, where ε is −7.9 + 20i across c and 2.5 + 19i along c.", "The remaining notes are on the crystal's structure and ground state.", "The crystal lies 33 meV per atom above another structure of this formula, one built by analogy with a form of SmAgGa₃, in space group I-4m2."]}, "run_times": {"this_property": ["r²SCAN single point with independent-particle optics (5 atoms, 576 k-points, 78 bands, k·p interpolation between the k-points): 48 s on 4 vCPUs (Intel Xeon)."]}}